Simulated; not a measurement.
{"formula": "TlPu2Cl6", "space_group": "P-31m", "property": "magnetic ground state among collinear orders", "method": {"name": "r²SCAN+rVV10", "program": "dft", "known_error": "On compounds of Ce, Yb and the actinides in our tests, it told rightly whether a magnet has a net moment or is an antiferromagnet in 29 of 41, and gave moments to 30 of 43 that have no magnetic order."}, "notes": ["The moments are spins alone, and a site's is that within a sphere whose radius is about 0.4 of its atom's shortest bond.", "The values with spin–orbit coupling rest on a further run, with no atom moved and the spins started along c. All the others leave it out. A small change in an actinide's spin doesn't show that the coupling matters little.", "The polarisation is averaged over about 0.1 eV.", "A partly filled 5f shell has several states in r²SCAN, and a calculation can end in one that is up to 0.1 eV per atom above the lowest, with another gap and another ranking of the magnetic orders. In our tests, r²SCAN's volumes for metals with moments on plutonium ran from 6% too small to 10% too large.", "The moments on plutonium are the spins alone, without the orbital moment, which opposes the spin and is usually as large or larger. The real moments on plutonium, and their order, may be quite different, and in many such metals they vanish. With five 5f electrons plutonium's real moment is about 1 μB at most, and with six it is zero, so a larger spin here doesn't mean a larger real moment.", "Without a U, r²SCAN+rVV10 can turn an insulating oxide or halide with moments into a metal.", "r²SCAN+rVV10 can give a metal moments that are too large, or that the real one lacks, and can choose the wrong order."], "caution": "Some of these results are doubtful; see the notes after them.", "values": {"magnetic_order": "ferromagnetic", "kind_of_order_is_decided_in_this_method": false, "net_moment_μB_per_formula_unit": 11.0, "magnetisation_T": 0.43, "site_moments_μB": {"Pu": 5.1}, "spin_polarisation_at_fermi_level_percent": 100, "whole_band_gap_of_the_insulating_spin_eV": 4.91, "with_spin_orbit": {"sizes_of_spin_moments_μB": {"Pu": 4.93}, "net_spin_moment_μB_per_formula_unit": 10.71}, "without_it_on_the_same_k_points": {"sizes_of_spin_moments_μB": {"Pu": 5.1}, "net_spin_moment_μB_per_formula_unit": 11.0}, "list_of_orders_from_another_structure_or_filling": [{"order": "parallel spins", "energy_meV_per_magnetic_atom": 0}, {"order": "spins opposed in none of the Pu–Pu pairs at 4.24 Å, none at 4.27 Å and all at 6.29 Å", "energy_meV_per_magnetic_atom": 0.6}, {"order": "spins opposed in none of the Pu–Pu pairs at 4.24 Å, all at 4.27 Å and all at 6.29 Å", "energy_meV_per_magnetic_atom": 12.8}, {"order": "spins opposed in all of the Pu–Pu pairs at 4.24 Å, none at 4.27 Å and none at 6.29 Å", "energy_meV_per_magnetic_atom": 17.7}]}, "structure": {"cell": {"a": 7.377, "c": 6.29}, "sites": [["Tl", "1a", 0, 0, 0], ["Pu", "2d", "1/3", "2/3", 0.5], ["Cl", "6k", 0.3673, 0, 0.2595]], "relaxed_in": "r²SCAN+rVV10", "starting_structure": "a calculated one from the Alexandria database"}, "ground_state": {"method": "r²SCAN+rVV10", "program": "dft", "energy_above_hull_meV_per_atom": 97}, "notes_on_the_results": {"notes": ["By their coarse meshes of k-points, the list's energies can be several meV off.", "The runs in the list of orders had another structure, spin state or filling of the orbitals than the ground state, so their energies don't measure the coupling of its spins.", "The magnetic order is undecided, since the lowest states are too close to rank with confidence. One of them has opposed spins and no net moment, and the values are for another.", "This is the lowest state found from 23 collinear starts. The list's distances and energies, per Pu, are from rougher runs with fewer k-points, on one structure close to the final one. With the two compared states relaxed and with the full k-points, the best other state lies 0.4 meV per Pu higher. The list leaves out further states, from +43 up.", "Parallel spins gain 74 meV per Pu on leaving the crystal's symmetry, under which the electrons share a degenerate level's orbitals equally. That comes from filling some of those orbitals rather than others, together with the distortion, and mostly from the filling if the atoms hardly move.", "Spin–orbit coupling, which the search of orders leaves out, splits an f shell's levels by itself, so the real crystal may gain nothing by distorting.", "A distortion to a lower symmetry strains the crystal by up to 0.9% and shifts atoms by up to 0.05 Å, which is averaged out in the structure that is given.", "It is a half-metal, with its gap in the minority spin. DFT can miss strong correlation in the 5f bands of plutonium, so the real states at the Fermi level may be quite different."]}}